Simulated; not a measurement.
{"formula": "Pd4PtAu3", "space_group": "I4/mmm", "property": "optical response and colour of a metal", "method": {"name": "r²SCAN", "program": "dft", "known_error": "In our tests on 21 metals, its reflectance near 633 nm missed the measured one by 4 percentage points in the median, but by 19 to 28 in copper, TiN and AuAl₂, and in an earlier test by 38 in VN."}, "notes": ["The spectrum is that of independent particles, without local fields or spin–orbit coupling. The free electrons' damping isn't calculated, but taken as 0.1 eV. The transitions between bands are smeared by 0.1 eV, and their lifetimes, which would smooth peaks and dips, are left out.", "A reflectance is a flat surface's at normal incidence, and the colour is that of its mirror reflection in daylight. They and ε are means over polarisations. The film is free-standing and has that mean ε, and the sunlight is AM1.5G. The sphere is far smaller than the wavelength, and a value for a range is a mean over photon energy.", "r²SCAN puts the filled d bands of Au too high, so any transitions from them begin too low, in a true metal by some tenths of an eV. These are the figures of the magnetic order that is given, and can change much with that order. The plasma energy and colour can be far off if the moments are false.", "The lowest plasmon is taken as the first energy at which ε₁ rises through zero with an ε₂ under 2, or under 5 if that zero is sharp.", "The remaining notes are on the crystal's structure and ground state.", "The magnetic orders were compared without spin–orbit coupling, which is strong on Pt, and can change which is lowest."], "caution": "The crystal's structure or ground state is in some doubt; see the notes after the results.", "structure": {"cell": {"a": 4.002, "c": 15.883}, "sites": [["Pd", "8g", 0, 0.5, 0.1228], ["Pt", "2a", 0, 0, 0], ["Au", "2b", 0, 0, 0.5], ["Au", "4e", 0, 0, 0.2498]], "relaxed_in": "r²SCAN", "starting_structure": "a calculated one from the Alexandria database"}, "values": {"unscreened_plasma_energy_of_free_electrons_eV": 5.65, "least_unscreened_plasma_energy_over_polarisations_eV": 5.34, "polarisation_of_plasmon_and_onset": "none, as they are those of the mean ε", "lowest_plasmon_eV": null, "interband_onset_eV": null, "reflectance_percent": {"450 nm": 58, "550 nm": 63, "633 nm": 66, "650 nm": 67}, "permittivity_at_633_nm": {"ε1": -11, "ε2": 18}, "interband_ε2": {"0.5 eV": 72, "0.75 eV": 53, "1 eV": 39, "1.25 eV": 31, "1.5 eV": 25, "2 eV": 17, "3 eV": 11, "5 eV": 4.9}, "plasmonic_quality_−ε1/ε2_at_633_nm": 0.63, "colour_CIELAB": {"L*": 83, "a*": 0, "b*": 5, "C*": 5}, "sunlight_absorbed_by_an_opaque_piece_percent": 30, "daylight_through_a_10_nm_film_percent": 25, "width_of_hyperbolic_range_eV": 0.0, "absorption_of_a_small_sphere_in_water_um2_per_um3": {"400 to 700 nm": 18, "700 to 1350 nm": 3.9}, "mean_interband_ε2_from_800_to_2500_nm": 42}, "ground_state": {"method": "r²SCAN", "program": "dft", "energy_above_hull_meV_per_atom": 34, "magnetic_order": "ferromagnetic", "kind_of_order_is_decided_in_this_method": false}, "notes_on_the_results": {"notes": ["The free electrons' plasma energy is 5.65 eV (5.8 across c and 5.3 along c). The mean ε₁ first rises through zero at 6.96 eV, but with an ε₂ of 3.4 that is too damped to count as a plasmon. With such a loss a zero counts only if its width is under a fifth of its energy, and this one's width is more than that energy. The mean ε has no plasmon up to 24 eV.", "The mean ε₂ of the transitions between bands is already over 1 at 0.3 eV, the lowest energy that is looked at, so no onset is given.", "At 633 nm, depending on the polarisation, it reflects 65% across c and 69% along c, a contrast of 4 points.", "The absorption of a small sphere of it in water has no strong, clear peak between 0.5 and 5 eV, but rises to 92 μm² per μm³ by 5 eV. The sphere's plasmon needs ε₁ near −3.5 and a small ε₂.", "From 6.35 eV to 7.08 eV, ε₁ is negative for one polarisation and positive for another. But to count as hyperbolic it has to be larger in size than ε₂ in both, and no such range is 0.05 eV wide. Within that stretch it comes nearest at 6.88 eV, where ε is −0.22 + 3.5i across c and 0.21 + 3.4i along c.", "The remaining notes are on the crystal's structure and ground state.", "The magnetic order is undecided, since the lowest states are too close to rank with confidence. DFT often gives a metal weak moments that the real one lacks, so this one's may not be real.", "Spin–orbit coupling takes the ground state's density of states at the Fermi level from 0.69 to 0.94 per eV per atom. So large a change may come from a sharp peak, and is then unreliable.", "Spin–orbit coupling takes the ground state's largest spin moment from 0.33 to 0.15 μB."]}, "run_times": {"this_property": ["r²SCAN single point with independent-particle optics (8 atoms, 784 k-points, 392-point k-mesh for the optics, 139 bands, k·p interpolation between the k-points, spin-polarised): 3.7 min on 4 vCPUs (AMD EPYC)."]}}